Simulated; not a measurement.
{"formula": "Sc5Bi4Te", "space_group": "I4/m", "property": "optical response and colour of a metal", "method": {"name": "r²SCAN+rVV10", "program": "dft", "known_error": "In our tests on 21 metals, its reflectance near 633 nm missed the measured one by 4 percentage points in the median, but by 19 to 28 in copper, TiN and AuAl₂, and in an earlier test by 38 in VN."}, "notes": ["The spectrum is that of independent particles, without local fields or spin–orbit coupling. The free electrons' damping isn't calculated, but taken as 0.1 eV. The transitions between bands are smeared by 0.1 eV, and their lifetimes, which would smooth peaks and dips, are left out.", "A reflectance is a flat surface's at normal incidence, and the colour is that of its mirror reflection in daylight. They and ε are means over polarisations. The film is free-standing and has that mean ε, and the sunlight is AM1.5G. The sphere is far smaller than the wavelength, and a value for a range is a mean over photon energy.", "The lowest plasmon is taken as the first energy at which ε₁ rises through zero with an ε₂ under 2, or under 5 if that zero is sharp. The strongest peak of energy loss can lie far higher. Over 8 eV ε₁ often grazes zero, so the plasmon can be many eV wide, and another zero could have counted. Its energy hasn't been tested against measurement."], "values": {"unscreened_plasma_energy_of_free_electrons_eV": 3.06, "polarisation_of_plasmon_and_onset": "none, as they are those of the mean ε", "lowest_plasmon_eV": 15.63, "interband_onset_eV": null, "reflectance_percent": {"450 nm": 45, "550 nm": 44, "633 nm": 43, "650 nm": 43}, "permittivity_at_633_nm": {"ε1": 10, "ε2": 15}, "interband_ε2": {"0.5 eV": 6.3, "0.75 eV": 9.2, "1 eV": 11, "1.25 eV": 12, "1.5 eV": 13, "2 eV": 15, "3 eV": 15, "5 eV": 8.0}, "colour_CIELAB": {"L*": 72, "a*": 0, "b*": -1, "C*": 1}, "sunlight_absorbed_by_an_opaque_piece_percent": 57, "daylight_through_a_10_nm_film_percent": 28, "width_of_hyperbolic_range_eV": 0.0, "absorption_of_a_small_sphere_in_water_um2_per_um3": {"400 to 700 nm": 12, "700 to 1350 nm": 5.0}, "mean_interband_ε2_from_800_to_2500_nm": 11}, "structure": {"cell": {"a": 9.421, "c": 5.958}, "sites": [["Sc", "2a", 0, 0, 0], ["Sc", "8h", 0.1986, 0.3992, 0], ["Bi", "8h", 0.1, 0.7006, 0], ["Te", "2b", 0, 0, 0.5]], "relaxed_in": "r²SCAN+rVV10", "starting_structure": "a calculated one from the Alexandria database"}, "ground_state": {"method": "r²SCAN+rVV10", "program": "dft", "energy_above_hull_meV_per_atom": 8, "magnetic_order": "none"}, "notes_on_the_results": {"notes": ["The mean ε₁ first rises through zero at 0.65 eV, but with an ε₂ of 11 that is too damped to count as a plasmon. The lowest zero that is sharp, or has little loss, is the plasmon at 15.63 eV.", "Up to 8 eV, the mean ε₂ of the transitions between bands has a local peak of 15 at 2.4 eV. It is already over 1 at 0.3 eV, the lowest energy that is looked at, so no onset is given. A clear window, in which it stays under 1 just above the plasmon, is looked for only where the plasmon lies under 5 eV.", "The absorption of a small sphere of it in water has no strong, clear peak between 0.5 and 5 eV, but rises to 57 μm² per μm³ by 5 eV. The sphere's plasmon needs ε₁ near −3.5 and a small ε₂.", "From 4.88 eV to 5.52 eV, ε₁ is negative for one polarisation and positive for another. But to count as hyperbolic it has to be larger in size than ε₂ in both, and no such range is 0.05 eV wide. Within that stretch it comes nearest at 5.04 eV, where ε is −0.51 + 8.0i across c and 0.52 + 7.9i along c."]}, "run_times": {"this_property": ["r²SCAN+rVV10 single point with independent-particle optics (10 atoms, 256 k-points, 98 empty bands): 83 min on 4 vCPUs (AMD EPYC)."]}}